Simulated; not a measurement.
{"formula": "CuNiSnO4", "space_group": "Imma", "property": "Mössbauer parameters", "of": {"nucleus": "119Sn"}, "method": {"name": "r²SCAN", "program": "dft", "known_error": "In our tests its isomer shifts missed 27 measured ones by 0.12 mm/s on average, and its splittings were typically a quarter off, and too large for tin(II)."}, "notes": ["The parameters are for atoms at rest. Velocities are for the γ ray of 23.87 keV. They are calculated without the U, on the structure and in the magnetic order that r²SCAN+U gave. The splitting has the sign of eQVzz, for the excited level's tabulated quadrupole moment Q of −132 mb (Stone, IAEA, INDC(NDS)-0833, 2021).", "The hyperfine field rests on the calculated magnetic order, leaves out its orbital and dipolar parts, and isn't given as a value. At Sb in Pd₂MnSb it was 15% too large (Phys. Rev. C 13, OSTI 7362589).", "The isomer shift is against CaSnO₃ or SnO₂, from the density at the nucleus by a straight line that is fitted to the measured shifts of 27 sites. How well it ranks similar crystals hasn't been tested.", "Spin–orbit coupling is left out, which can move the gradients at and beside Sn. In our tests it moved some heavy elements' by next to nothing, and Bi's in Bi₂Se₃ by over half.", "The gradients are those of the magnetic state, whose order, uneven filling of the orbitals or slight distortion can give a site a gradient or an asymmetry that the structure's symmetry forbids.", "Where the asymmetry is near 1, the signs and Vzz's axis say little.", "The remaining notes are on the crystal's structure and ground state.", "In our tests on ten oxides and oxychlorides of divalent Cu, the gap in r²SCAN with a U missed measured ones by 0.4 eV on average, and was from 1.0 too narrow to 0.4 too wide.", "r²SCAN+U can choose the wrong magnetic order, or give one to a crystal that really has none.", "Where Cu is beyond divalent, the gap and the moments can be false: r²SCAN with a U gave both to LaCuO₃, whose films are paramagnetic metals (Wang et al., arXiv:2504.07369, 2025)."], "caution": "Some of these results are doubtful; see the notes after them.", "values": {"sites": {"Sn": {"isomer_shift_mm_per_s": 0.33, "quadrupole_splitting_mm_per_s": -0.82, "Vzz_1e21_V_per_m2": 8.92, "asymmetry": 0.84, "Vzz_axis": "along a", "contact_hyperfine_field_T": null}}}, "structure": {"cell": {"a": 6.118, "b": 6.34, "c": 8.102}, "sites": [["Cu", "4e", 0, 0.25, 0.6439], ["Ni", "4c", 0.25, 0.25, 0.25], ["Sn", "4a", 0, 0, 0], ["O", "8h", 0, 0.0294, 0.2508], ["O", "8i", 0.2237, 0.25, -0.0066]], "relaxed_in": "r²SCAN+U (U = 3 eV on Cu and 2.4 eV on Ni)", "starting_structure": "a calculated one from the Alexandria database"}, "ground_state": {"method": "r²SCAN+U", "program": "dft", "energy_above_hull_meV_per_atom": 87, "magnetic_order": "antiferromagnetic"}, "notes_on_the_results": {"notes": ["At Sn the calculation gives a contact hyperfine field of zero.", "By Löwdin's projections, Sn's valence shell holds 0.87 s and 1.52 p electrons, of which the p orbital along the axis of Vzz holds 0.49 electrons, and the two across it 0.52 each on average. These counts move charge from anions to cations, so they compare only between sites with like neighbours, and to about 0.03 electron. In our tests an imbalance of under 0.2 electron followed the gradient poorly. In a few test crystals an s electron was worth about +3.6 mm/s of shift, and a p electron −0.4.", "By the DFT code in r²SCAN the crystal is a metal, with moments of up to 1.60 μB, so these values are of another state than the DFT code's in r²SCAN+U.", "The remaining notes are on the crystal's structure and ground state.", "The electrons with a U may settle in several states, and this is the lowest that a search found in this cell."]}, "run_times": {"this_property": ["r²SCAN single point (28 atoms, 36 k-points, spin-polarised): 86 s on 4 vCPUs (AMD EPYC).", "r²SCAN single point, 2 runs (28 atoms, 300 k-points, spin-polarised): 83 s to 1.8 min each on 16 vCPUs (AMD EPYC).", "r²SCAN single point with electric field gradients, 2 runs (28 atoms, spin-polarised): 50 s (160 k-points) and 90 s (350 k-points) on 16 vCPUs (AMD EPYC).", "Together these used 94 vCPU-minutes."]}}